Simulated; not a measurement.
{"formula": "NaNbO3", "space_group": "R3c", "property": "piezoelectric response", "method": {"name": "r²SCAN, from the Berry phases and stresses of strained cells, the Born charges and the vibrations at Γ, at 0 K", "program": "dft", "known_error": "In our tests of r²SCAN on three crystals like wurtzite, d₃₃ was 2 to 20% from the measured one, and a soft crystal's coefficients, or those whose electrons' and atoms' parts largely cancel, can be much further off."}, "notes": ["The coefficients are the independent ones of one domain, in Voigt's notation, with x along a and y in the plane of a and b. e is for a held strain, and d for a free crystal. Both change sign in the inverted crystal.", "The remaining notes are on the crystal's structure and ground state.", "In a wide-gap oxide of Ti, V, Nb, Ta, Mo or W, the gap in r²SCAN is typically 0 to 15% below the measured edge of absorption, by our tests."], "values": {"largest_longitudinal_e_C_per_m2": 5.66, "largest_longitudinal_d_pC_per_N": 85.1, "largest_shear_d_pC_per_N": 171, "size_of_hydrostatic_d_pC_per_N": 13.9, "largest_longitudinal_g_mV_m_per_N": 93.9, "largest_thickness_coupling_k2_percent": 36.8, "largest_shear_thickness_coupling_k2_percent": 65.1, "largest_clamped_film_e31f_C_per_m2": 7.29, "largest_harvesting_figure_GPa": 61.0, "e_C_per_m2": {"e15": 4.24, "e22": 2.75, "e31": 0.82, "e33": 3.01}, "d_pC_per_N": {"d15": 149, "d22": 42.7, "d31": -0.9, "d33": 15.7}, "elastic_constants_GPa": {"C11": 220, "C12": 78.9, "C13": 69.3, "C33": 200, "C44": 41.1, "C14": 21.9}}, "structure": {"cell": {"a": 5.488, "c": 13.77}, "sites": [["Na", "6a", 0, 0, 0], ["Nb", "6a", 0, 0, 0.2396], ["O", "18b", 0.0988, 0.3366, 0.3066]], "relaxed_in": "r²SCAN", "starting_structure": "a measured one from the Crystallography Open Database"}, "ground_state": {"method": "r²SCAN", "program": "dft", "energy_above_hull_meV_per_atom": 0, "magnetic_order": "none"}, "notes_on_the_results": {"notes": ["The longitudinal e is largest in size along (x, y, z) = (0.00, 0.84, 0.54), at +5.66 C/m². Of that, −0.14 comes from the electrons with the atoms held, and +5.80 from the atoms' shifts, to which the vibration at 234 cm⁻¹ (62% O and 36% Nb, by kinetic energy) gives +3.48.", "A plate's most nearly longitudinal thickness vibration has a coupling k² of up to 36.8%, with the plate's normal along (x, y, z) = (0.00, 0.79, 0.61). Along it, the static permittivity with the cell held is 38.5, and the stiffness against stretching is 158 GPa. A shear thickness vibration's k² is up to 65.1%, with the normal along (x, y, z) = (0.63, 0.76, 0.13). Its motion is along (x, y, z) = (−0.49, 0.31, 0.82), with an e of 4.85 C/m² in size and a stiffness at zero field of 32.1 GPa. The static permittivity along that normal is 44.2.", "In a film that its substrate holds in the plane, the transverse coefficient e₃₁,f, which is the charge on its faces for a stretch in the plane, is up to 7.29 C/m² in size, with the film's normal along (x, y, z) = (0.00, 1.00, 0.07). With that normal, e₃₁,f is −7.29 C/m² for a stretch along (x, y, z) = (1.00, 0.00, 0.00), against −2.86 for one across that. Of the −7.29, +0.36 comes from the electrons with the atoms held, and −7.65 from the atoms' shifts, to which the vibration at 234 cm⁻¹ (62% O and 36% Nb, by kinetic energy) gives −5.18. The harvesting figure e₃₁,f²/ε is up to 61.0 GPa, with the normal along (x, y, z) = (0.00, 0.98, 0.22), where e₃₁,f is 7.00 C/m² in size and the film's relative permittivity is 90.7.", "In size, the largest longitudinal d is 85.1 pC/N, along (x, y, z) = (0.00, 0.87, 0.48). The largest voltage coefficient g of a plate with electrodes on its faces, which is d over the free crystal's permittivity, both along its normal, is 93.9 mV m/N, along (x, y, z) = (0.00, 0.67, 0.74). The largest shear coefficient of any cut is 171 pC/N in size, with the field along a, and the shear in a plane that contains the field. The hydrostatic coefficient, which is the polarisation that an equal pressure on all sides gives, is 13.9 pC/N in size. For a field along the polar axis, in whichever sense gives the larger result, the least of the three principal strain coefficients is −0.9 pC/N."]}, "run_times": {"this_property": ["r²SCAN DFPT Γ-point phonons, permittivity and Born charges with their ground state (10 atoms, 108 k-points, further k-points of its own for the field's response): 39 s on 4 vCPUs (Intel Xeon 6975P-C).", "r²SCAN single point with Berry-phase polarisation, 5 runs (10 atoms, 5×5×5 k-mesh): 9 to 12 s each on 4 vCPUs (AMD EPYC), summing to 52 s.", "Together these used 6.1 vCPU-minutes."]}}